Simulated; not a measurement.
{"series": "NiCl2* + SiH3* → NiCl* + SiH3Cl*, on the clean faces of conductors", "what_changes": "the face", "about": "These values are gathered from the members' own records, and the series may have further members that aren't given here. A pair of members is compared in the methods that have both. The methods disagree on it if two put it in opposite orders, each by more than any stated margin, and it's otherwise too close to tell if one is within that margin. Signs are counted likewise. A percentage is null where the mean size is within the margin. Agreement between methods doesn't show that they're right.", "quantities": [{"quantity": "the reaction's energy, in eV", "methods_and_checks": ["Plane-wave PAW DFT. rev-vdW-DF2 made the structures and vibrations, from starts that learned potentials proposed, and r²SCAN+rVV10, optB88-vdW and RPBE are single points on those structures. optB88-vdW is close kin to rev-vdW-DF2, so their agreement shows little, and RPBE has no dispersion, so it binds large fragments too weakly. A star marks what is adsorbed. Each fragment is alone in its cell on a clean face, where a film that grows is crowded and rough. Energies are electronic, with no zero-point energy unless they say so. Against 9 binding energies of H, O and small molecules on Ru, Rh and Ir, derived from measurements, the mean absolute error was 0.33 eV (29% of the mean size) in rev-vdW-DF2, 0.49 (43%) in r²SCAN+rVV10, 0.33 (29%) in optB88-vdW and 0.29 (25%) in RPBE. In rev-vdW-DF2, all of them were too strong. RPBE's error is mostly that of NH₃ and two alkanes, which it binds too weakly or not at all. In rev-vdW-DF2, 7 differences between them of over 0.2 eV (0.61 on average) were 25% off, and 100% had the right sign. So rev-vdW-DF2 missed our pass mark (0.2 eV and 25%, with differences under 50% off and 85% right in sign). Trends between faces are barely tested. No measured case had a halogen, a precursor or a large ligand, or was on Mo or a compound. In all 26 whole reactions that were checked against tabulated enthalpies (of metal halides, carbonyls and RuO₄), all four methods put the way from the gaseous precursor to the film too far uphill, by a mean 1.6 to 1.9 eV a molecule (47% to 57% of the mean size). Their spread doesn't show this error, and how it's shared among the steps is unknown."], "members": [{"member": "NiSi(010)", "note": "SiH3* has a pose 0.10 eV lower in rev-vdW-DF2 that counts as broken, though its Si–H distance is only 2.08 Å, so its energy depends on where a bond is taken to end.", "rev-vdW-DF2": -0.02, "r²SCAN+rVV10": -0.02, "optB88-vdW": -0.01, "RPBE": -0.04}, {"member": "NiSi(111)", "note": "SiH3Cl* is taken as it lands from the gas, with no full bond from its Si to the slab. A form with one may be much lower, and may be the one in which it lands on another face.", "r²SCAN+rVV10": 0.74, "optB88-vdW": 0.54, "RPBE": 0.4}, {"member": "NiSi₂(111)", "note": "SiH3Cl* is taken as it lands from the gas, with no full bond from its Si to the slab. A form with one may be much lower, and may be the one in which it lands on another face.", "rev-vdW-DF2": 0.0, "r²SCAN+rVV10": -0.05, "optB88-vdW": 0.07, "RPBE": -0.21}, {"member": "δ-Ni₂Si(100)", "rev-vdW-DF2": 0.38, "r²SCAN+rVV10": 0.45, "optB88-vdW": 0.33, "RPBE": 0.31}]}, {"quantity": "the barrier, as the rise from the reactants to the highest of them, the top and the products, in eV", "methods_and_checks": ["Plane-wave PAW DFT. rev-vdW-DF2 made the structures and vibrations, from starts that learned potentials proposed, and r²SCAN+rVV10, optB88-vdW and RPBE are single points on those structures. optB88-vdW is close kin to rev-vdW-DF2, so their agreement shows little, and RPBE has no dispersion, so it binds large fragments too weakly. A star marks what is adsorbed. Each fragment is alone in its cell on a clean face, where a film that grows is crowded and rough. Energies are electronic, with no zero-point energy unless they say so. Against 15 barriers of small molecules on Ru, Rh, Ir and NiAl, derived from measurements (three are those of functionals that match molecular beams, one of them RPBE), the mean absolute error was 0.41 eV (46% of the mean size) in rev-vdW-DF2, 0.50 (55%) in r²SCAN+rVV10, 0.35 (39%) in optB88-vdW and 0.16 (18%) in RPBE. On average rev-vdW-DF2 put the 7 from the gas 0.56 eV (77%) too low, the 5 splittings on the surface 0.29 eV (31%) too low and the 3 recombinations 0.28 eV (22%) too high. In rev-vdW-DF2, 29 differences between them of over 0.2 eV (0.87 on average) were 58% off, and 86% had the right sign. So rev-vdW-DF2 missed our pass mark (0.2 eV and 25%, with differences under 50% off and 85% right in sign). RPBE met it. Trends between faces are barely tested. No measured case had a halogen, a precursor or a large ligand, or was on Mo or a silicide. In all 26 whole reactions that were checked against tabulated enthalpies (of metal halides, carbonyls and RuO₄), all four methods put the way from the gaseous precursor to the film too far uphill, by a mean 1.6 to 1.9 eV a molecule (47% to 57% of the mean size). Their spread doesn't show this error, and how it's shared among the steps is unknown."], "members": [{"member": "NiSi(010)", "note": "SiH3* has a pose 0.10 eV lower in rev-vdW-DF2 that counts as broken, though its Si–H distance is only 2.08 Å, so its energy depends on where a bond is taken to end.", "rev-vdW-DF2": 0.38, "r²SCAN+rVV10": 0.34, "optB88-vdW": 0.42, "RPBE": 0.48}, {"member": "NiSi(111)", "note": "Further bonds part past its top. SiH3Cl* is taken as it lands from the gas, with no full bond from its Si to the slab. A form with one may be much lower, and may be the one in which it lands on another face. The minimum just before the top, with the reactants side by side, lies 0.15 eV below them apart, so the barrier from there is that much higher.", "r²SCAN+rVV10": 0.74, "optB88-vdW": 0.54, "RPBE": 0.44}, {"member": "NiSi₂(111)", "note": "SiH3Cl* is taken as it lands from the gas, with no full bond from its Si to the slab. A form with one may be much lower, and may be the one in which it lands on another face. ", "rev-vdW-DF2": 0.8, "r²SCAN+rVV10": 0.83, "optB88-vdW": 0.82, "RPBE": 0.83}, {"member": "δ-Ni₂Si(100)", "note": "Further bonds part past its top.", "rev-vdW-DF2": 1.07, "r²SCAN+rVV10": 1.25, "optB88-vdW": 0.92, "RPBE": 0.96}]}]}